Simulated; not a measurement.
{"formula": "Mg3WO6", "space_group": "R-3", "property": "lattice thermal conductivity", "of": {"temperature_K": 600}, "method": {"name": "the phonons' Boltzmann equation with three-phonon, four-phonon and isotope scattering, and wave-like tunnelling between branches, on forces from r²SCAN", "program": "The DFT code, phono3py 4.13 and FourPhonon 1.3, with our own scripts for the force constants", "known_error": "In our tests near 300 K, some in PBEsol, crystals that were too anharmonic for this method or had imaginary modes came out at 0.3 to 4 times the measured value."}, "notes": ["The crystal is taken as perfectly ordered, and any mixing of its elements on one kind of site, as in a solid solution, would usually lower the conductivity, and greatly if their masses differ widely.", "An element's sites are numbered in the order in which the structure lists them.", "Wavevectors q are in the reciprocal axes of the conventional cell.", "The values leave out spin–orbit coupling.", "The remaining notes are on the crystal's structure and ground state.", "In a wide-gap oxide of Ti, V, Nb, Ta, Mo or W, the gap in r²SCAN is typically 0 to 15% below the measured edge of absorption, by our tests.", "With spin–orbit coupling a gap in r²SCAN is usually too narrow, so it needn't be nearer the real one than the gap without."], "caution": "Some of these results are doubtful; see the notes after them.", "structure": {"cell": {"a": 8.619, "c": 10.155}, "sites": [["Mg", "18f", 0.0423, 0.2698, 0.2075], ["W", "3a", 0, 0, 0], ["W", "3b", 0, 0, 0.5], ["O", "18f", 0.0211, 0.1862, 0.8859], ["O", "18f", 0.0248, 0.1979, 0.3974]], "relaxed_in": "r²SCAN", "starting_structure": "a calculated one from the Alexandria database"}, "values": {"conductivity_W_per_m_K": null}, "ground_state": {"method": "r²SCAN", "program": "dft", "energy_above_hull_meV_per_atom": 33, "magnetic_order": "none"}, "notes_on_the_results": {"notes": ["The conductivity isn't settled, since at 600 K the calculated widths of its phonons are on average 8.7% of their frequencies, and we trust this perturbation theory only up to 8%. The fitted force constants give no imaginary phonon.", "The solution itself came to 2.30 W/(m K), as a mean over directions. That and the figures below may be far off, and count as no values. In our tests, crystals that were too anharmonic mostly came out at 0.4 to 0.9 times their measured conductivities, but CuI at 4 times. The force constants were fitted to the forces in 70 randomly displaced supercells, with Born charges found by perturbation theory with r²SCAN.", "By direction, the solution came to 2.38 W/(m K) in the plane of a and b, and 2.13 along c.", "The heat capacity is 3.49 MJ/(m³ K). In displacements as large as classical thermal motion's, the cubic forces are 21% of the harmonic ones. The strongest bonds set that figure, which says little of a loosely held atom. Over all the modes, most of which carry little heat, the phonons' widths are on average 8.7% of their frequencies. Four-phonon collisions make 13% of the scattering of those that carry the heat.", "Half of the heat is carried by phonons below 64 cm⁻¹, and nine tenths below 312, in a spectrum that reaches 860 and whose widest gap runs from 516 to 575. Half is carried by free paths of over 12 nm, in modes that hold 0.37% of the heat capacity. Half is carried by phonons that are faster than 3.4 km/s, and half by those that live longer than 3.1 ps. These medians follow whichever modes still carry the heat, so more scattering can raise them.", "By frequency, in steps of 50 cm⁻¹ from zero, the shares of the heat are 34, 41, 8, 2, 3, 2, 3, 2 and 2%, with 4% above 450. By branch, counted from the lowest at each wavevector, the first 6 carry 20, 32, 21, 3, 4 and 3%, and the other 54 together 18%.", "These are the 8 modes with the largest shares of the heat on this mesh of 375 wavevectors, each with its number of equivalent wavevectors, its frequency, speed and lifetime, and their joint share: branch 2 at q = (1/5, 0, 0), ×6, 38 cm⁻¹, 4.1 km/s, 13 ps, 9.8%; branch 3 at q = (1/5, 0, 0), ×6, 60 cm⁻¹, 6.3 km/s, 3.8 ps, 7.1%; branch 3 at q = (0, 1/5, 1/5), ×6, 75 cm⁻¹, 6.2 km/s, 3.3 ps, 4.8%; branch 2 at q = (0, 0, 1/5), ×2, 25 cm⁻¹, 3.8 km/s, 21 ps, 3.4%; branch 1 at q = (0, 0, 1/5), ×2, 25 cm⁻¹, 3.8 km/s, 21 ps, 3.4%; branch 3 at q = (1/5, 0, 1/5), ×6, 71 cm⁻¹, 6.0 km/s, 2.5 ps, 3.3%; branch 1 at q = (1/5, 0, 1/5), ×6, 38 cm⁻¹, 3.4 km/s, 7.5 ps, 3.2%; branch 3 at q = (0, 0, 1/5), ×2, 41 cm⁻¹, 6.0 km/s, 6.9 ps, 2.8%. The modes nearest Γ also stand for the longer waves that the mesh misses, so their shares, and those of the lowest frequencies, depend on the mesh.", "It would be 8% higher without four-phonon scattering, the same with one isotope of each element, and the same by relaxation times, which treat every collision as resisting the flow. Tunnelling between modes gives 44% of it, or 1.0 W/(m K), which is left out of the shares of the heat above. Our own correction for the longest sound waves, which phono3py's mesh samples poorly, gives 10% of the conductivity. In grains of 100 nm, whose walls scatter every phonon, it is 2.09 W/(m K), or 91% as much. Of the heat in those grains, tunnelling aside, half is carried below 71 cm⁻¹ and nine tenths below 341, and the lowest three branches carry 68%. With the bulk crystal's tunnelling, the conductivity within such a grain is 2.18 W/(m K) along a, 2.18 along b and 1.90 along c. Tunnelling isn't calculated again for the mean values without four-phonon scattering, with one isotope of each element and in grains, but is held at 1.0 W/(m K).", "By the fitted force constants, the lowest optical mode at Γ is 101 cm⁻¹, moving the atoms mostly perpendicular to c, with 71% of its kinetic energy on W (36% on W1 and 35% on W2), 16% on Mg and 13% on O; and the lowest mode of the waves that double the cell, at q = (0, 1/2, 1), is 73 cm⁻¹, with 73% of its kinetic energy on W (51% on W2 and 22% on W1), 15% on Mg and 12% on O.", "At 600 K its phonons are strongly damped. Heat then also shifts their frequencies, which is left out, and can change the value by a third or more.", "A separate calculation of its harmonic spectrum, by frozen waves, found no imaginary mode at its own wavevectors."]}, "run_times": {"this_property": ["Drawing of randomly displaced supercells: 2 s on 4 vCPUs (AMD EPYC).", "r²SCAN single point, 68 runs: from 7 s (80 atoms, 4 k-points) to 28 s (100 atoms, 2×2×2 k-mesh) on 16 vCPUs (AMD EPYC), summing to 15 min.", "r²SCAN single point, 6 runs (60 atoms, 4 k-points): 12 to 14 s each on 4 vCPUs (AMD EPYC), summing to 79 s.", "r²SCAN DFPT permittivity and Born charges with their ground state (20 atoms, 54 k-points, further k-points of its own for the field's response): 14 s on 16 vCPUs (AMD EPYC).", "phono3py and FourPhonon, phonon Boltzmann transport with three-phonon scattering and randomly sampled four-phonon processes, after a fit of force constants to given forces (20 atoms, 375 three-phonon q-points): 4.5 min on 16 vCPUs (Intel Xeon).", "Together these used 5.4 vCPU-hours."]}}